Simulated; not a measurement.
{"formula": "Ca2MgAs2", "space_group": "Cmc2_1", "property": "point defect", "of": {"defect": "Mg vacancy"}, "method": {"name": "HSE06 supercell at one k-point, with the atoms held where r²SCAN+rVV10 left them after a search in PBEsol, and corrected for its size", "program": "VASP 6.6.1, with our DFT code for the band gap and the permittivities, and pydefect 0.10.1 for the correction", "known_error": "This sort of defect wasn't checked systematically, but donors' levels deeper than 0.1 eV were 0.3 eV from measured ones on average, and anion vacancies' 0.5 eV; it binds localised holes less deeply than our study in r²SCAN, by up to 2 eV in the widest gaps."}, "notes": ["Charges from +4 to −2 were calculated, in a supercell of 50 atoms whose images lie 11.0 Å apart. There, at one mean-value k-point, away from Γ, VASP relaxed 29 defect structures with PBEsol, and then, with r²SCAN+rVV10, the best at each charge that the defect held. A relaxation stops, often at its first step in the second functional, once it is predicted to gain under 4 meV more in the first or 8 meV in the second, and that gain is counted. One that runs out of steps may have up to 50 meV left. The size correction (after Kumagai and Oba) uses a static permittivity of 14.3 to 15.1 by axis.", "At a charge of 0 or above, the vacancy's holes can bond the anions around it in many ways. So further starting structures brought those anions together, or moved one towards the empty site. The most promising new structures, if any, were also relaxed in r²SCAN+rVV10, and count where it finds them clearly lower. A still lower one isn't ruled out.", "The remaining notes are on the crystal's structure and ground state.", "The gap in r²SCAN+rVV10 is typically 20 to 30% too narrow, by our tests."], "caution": "Some of these results are doubtful; see the notes after them.", "structure": {"cell": {"a": 4.284, "b": 16.198, "c": 7.205}, "sites": [["Ca", "4a", 0, 0.0345, 0], ["Ca", "4a", 0, 0.2013, 0.3364], ["Mg", "4a", 0, 0.4022, 0.157], ["As", "4a", 0, 0.1767, 0.7513], ["As", "4a", 0, 0.4383, 0.7918]], "relaxed_in": "r²SCAN+rVV10", "starting_structure": "a calculated one, made by putting other elements into a structure from the Materials Project or the Crystallography Open Database and relaxing it with the learned potential PET-OMat"}, "values": {"host_band_gap_eV": 1.9, "stable_charges": null, "transition_levels": [{"charges": "+2/-1", "above_valence_band_eV": null, "below_conduction_band_eV": null}, {"charges": "-1/-2", "above_valence_band_eV": null, "below_conduction_band_eV": null}]}, "ground_state": {"method": "r²SCAN+rVV10", "program": "our DFT code", "energy_above_hull_meV_per_atom": 0, "magnetic_order": "none"}, "notes_on_the_results": {"notes": ["VASP then ran HSE06 on three of the defect's structures and on the perfect cell, with the atoms held. Those are the states that were stable in r²SCAN or might become so, and the hybrid hasn't tested any other charge. The valence-band top is the perfect cell's highest level, moved by r²SCAN's step from its k-point to the true top, and the gap of 1.9 eV is HSE06's by our DFT code.", "A carrier is widely spread in the hybrid. In so small a cell its exchange with itself and the size correction then make its level too deep, so that isn't settled. In our tests such acceptors came out 0.15 to 0.35 eV deeper than measured.", "As the Fermi level rises through the gap, the defect's charge seems to go from +2 to −1, then −2. (+2/−1) isn't settled: at a charge of 0, a further hole may well be held like the one before it, but this method can't show by how much. The charge of +2 may not be stable at all, since the state at a charge of 0 may lie lower. (−1/−2) isn't settled, and came out 0.39 eV above the valence-band top and 1.51 eV below the conduction-band bottom.", "Counting from the valence-band top, the study from r²SCAN+rVV10's energies, in the same gap, has (0/−1) not settled; (−1/−2) at 0.55 eV. That study's energy at a charge of −1 isn't plain r²SCAN's, whose self-interaction tends to spread a carrier. The trapped hole's energy is taken from its orbital, as calculated in the same structure without that carrier.", "At a charge of −2, its 4 nearest As (at first 2.58 to 2.76 Å away) move about 0.05 Å outwards. At a charge of −1, with one unpaired electron and 68% of the atoms' spin on two As, its 4 nearest As (at first 2.58 to 2.76 Å away) move by up to 0.2 Å outwards and 0.1 Å inwards. At a charge of +2, one As atom nearby moves 2.6 Å, into the empty site, and then has 3 As at 2.57 to 3.11 Å and 1 Ca at 3.13 Å.", "At a charge of −1 a carrier has a wide orbital, which in so small a cell gains up to 0.10 eV too much by exchange with itself, so it may be bound that much less. With self-interaction taken out, the study in r²SCAN traps a hole 0.55 eV from the valence-band top, at a charge of −1. Methods can differ by half an eV or more on such a carrier, even on one structure.", "These further numbers aren't settled. By HSE06's own states, at +2, −1 and −2, (+2/−1) lies 0.17 eV above the valence-band top. The energy of so spread a hole depends on the cell. At its one k-point, the perfect crystal's highest filled level lies 0.14 eV below the valence-band top, and the hole gains up to 0.10 eV by exchange with itself.", "At a charge of +2 it has in effect become As on Mg's site beside a vacancy of As. No barrier to that change was calculated, so a plain vacancy may persist, with other levels. Only the nearest neighbours are listed, so longer bonds may be left out."]}, "run_times": {"this_property": ["Our DFT code, r²SCAN single point, 2 runs (10 atoms): 10 s (48 k-points) and 23 s (162 k-points) on 4 vCPUs (AMD EPYC).", "Our DFT code, r²SCAN single point with band energies, 4 runs (10 atoms, 48 k-points): from 9 s (bands at 7 k-points) to 32 s (bands at 67 k-points) on 4 vCPUs (AMD EPYC), summing to 66 s.", "Our DFT code, HSE06 single point with band energies (10 atoms, 48 k-points, bands at 2 k-points): 75 s on 16 vCPUs (AMD EPYC).", "Our DFT code, r²SCAN single point with band energies (10 atoms, 80 k-points, bands at 4 k-points): 14 s on 4 vCPUs (AMD EPYC).", "Our DFT code, r²SCAN DFPT Γ-point phonons, permittivity and Born charges with their ground state (10 atoms, 60 k-points, further k-points of its own for the field's response): 41 s on 16 vCPUs (AMD EPYC).", "pydefect, finite-size charge corrections, 37 runs: 2 to 4 s each on 4 vCPUs, summing to 86 s.", "Its runs, timed or not, include those on the perfect crystal, and the semilocal search for the defect's structures."]}}